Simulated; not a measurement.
{"formula": "CdGaAlS4", "space_group": "I-4", "property": "Bader charges", "method": {"name": "r²SCAN, with Bader's analysis of the density", "program": "our DFT code", "known_error": "In our tests on over 100 crystals, our DFT code's and VASP's mean charges of an element differed by 0.01 e in the median, and by about 0.3 e at most, in perchlorates, where our DFT code's match a calculation with all the electrons."}, "notes": ["A Bader charge is not an oxidation state: in a salt it's usually smaller, and in an alloy it also counts how the atoms share the space.", "Our own script averages the atoms' charges, and gives any maximum of the density on a bond between two like atoms of a non-metal or metalloid to those atoms.", "The remaining notes are on the crystal's structure and ground state.", "The gap in r²SCAN is typically 20 to 30% too narrow, by our tests."], "values": {"mean_charges_e": {"Cd": 0.96, "Ga": 1.34, "Al": 2.34, "S": -1.16}, "mean_basin_volumes_Å3": {"Cd": 19.9, "Ga": 12.5, "Al": 5.2, "S": 30.4}}, "structure": {"cell": {"a": 5.602, "c": 10.153}, "sites": [["Cd", "2a", 0, 0, 0], ["Ga", "2b", 0, 0, 0.5], ["Al", "2c", 0, 0.5, 0.25], ["S", "8g", 0.2239, 0.2361, 0.3641]], "relaxed_in": "r²SCAN", "starting_structure": "a calculated one, made by putting other elements into a structure from the Materials Project or the Crystallography Open Database and relaxing it with the learned potential PET-OMat"}, "ground_state": {"method": "r²SCAN", "program": "our DFT code", "energy_above_hull_meV_per_atom": 1, "magnetic_order": "none"}, "run_times": {"this_property": ["Our DFT code, r²SCAN single point with Bader charges (7 atoms, 245 k-points): 18 s on 4 vCPUs (Intel Xeon)."]}}